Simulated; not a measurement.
{"formula": "InZrS2", "space_group": "P3m1", "property": "relaxed structure and formation energy", "method": {"name": "r²SCAN+rVV10", "program": "dft", "known_error": "On layered crystals in our tests, it missed measured formation enthalpies by 0.08 eV per atom and volumes by 1.9% on average. Its competing phases and elements may have used any of our builds. Put on one zero, their energies agreed within 0.13 meV per atom in nine of ten, but about one magnetic run in fifty ended in another state."}, "notes": ["A learned potential took the relaxation's first steps, and DFT finished it. No distortion of lower symmetry was looked for, except any that an order of spins or orbitals brings, so the crystal may be unstable against one.", "The hull is built from a list of measured and predicted phases of these elements, in the same method. Most of those were relaxed by a learned potential and then loosely by DFT, which in a few left the potential's cell as it was.", "In our tests the cohesive energies of 22 transition metals missed by 0.4 eV per atom on average, and a compound carries its elements' errors in proportion.", "The states at the Fermi level are averaged over about 0.1 eV.", "A label such as S1 counts that element's sites, in the structure's order."], "structure": {"cell": {"a": 3.566, "c": 8.644}, "sites": [["In", "1a", 0, 0, 0], ["Zr", "1b", "1/3", "2/3", 0.4955], ["S", "1a", 0, 0, 0.6723], ["S", "1c", "2/3", "1/3", 0.3187]], "relaxed_in": "r²SCAN+rVV10", "before_relaxation": {"source": "a calculated one from the Alexandria database", "space_group": "P3m1", "cell": {"a": 3.595, "c": 8.731}, "sites": [["In", "1a", 0, 0, 0], ["Zr", "1b", "1/3", "2/3", 0.4923], ["S", "1a", 0, 0, 0.6684], ["S", "1c", "2/3", "1/3", 0.3155]]}}, "values": {"formation_energy_eV_per_atom": -1.31, "energy_above_hull_meV_per_atom": 49, "cohesive_energy_eV_per_atom": 5.0, "band_gap_eV": 0.0, "states_at_fermi_level_per_eV_per_atom": 0.47, "unenhanced_sommerfeld_coefficient_mJ_per_K2_per_mol_of_atoms": 1.1, "density_g_per_cm3": 4.71, "volume_Å3_per_atom": 23.8, "magnetic_order": "none", "dimensions_of_bonding": 2, "is_polar": true, "nearest_neighbours_Å": {"Zr–S": 2.56, "In–S": 2.83}, "neighbours": {"In": "1 S at 2.83 Å and 6 In at 3.57 Å", "Zr": "6 S at 2.56 Å and 6 Zr at 3.57 Å [ZrS₆ octahedron]", "S1": "3 Zr at 2.56 Å and 1 In at 2.83 Å", "S2": "3 Zr at 2.56 Å"}, "lowest_mixture_of_other_formulas": [{"formula": "Zr5S8", "space_group": "R-3m", "share_of_atoms": 0.65, "formation_energy_eV_per_atom": -1.872, "structure_is_by_analogy": true}, {"formula": "InS", "space_group": "Pnnm", "share_of_atoms": 0.2, "formation_energy_eV_per_atom": -0.706, "structure_is_from": "the Materials Project"}, {"formula": "In", "share_of_atoms": 0.15}], "energy_above_that_mixture_meV_per_atom": 49}, "notes_on_the_results": {"notes": ["Through its 6 S, Zr shares edges with 6 Zr. That count leaves out In.", "The strongest bonds, judged by their lengths, form layers, and the shortest contact between those is In–S at 3.44 Å.", "The formation energy is relative to fcc In, ω-Zr (lower in r²SCAN+rVV10 than its usual form) and orthorhombic S₈.", "Another structure of this formula, one from Alexandria in space group P-3m1, lies 11 meV per atom below the crystal. That structure has a formation energy of −1.320 eV per atom and 22.7 Å³ per atom, and is listed with 4 atoms in its primitive cell. On its own mesh of k-points, that structure's gap is zero in r²SCAN+rVV10.", "No lower state came from starting with parallel or opposed spins."]}, "run_times": {"relaxation_and_ground_state": ["The learned potential PET-MAD, first guess at the structure, which DFT may not use (4 atoms): 13 s on 4 vCPUs (AMD EPYC).", "r²SCAN+rVV10 single point, 6 runs: from 7 s (4 atoms, 400 k-points, light settings) to 15 s (8 atoms, 200 k-points, spin-polarised, light settings) on 4 vCPUs (Intel Xeon), summing to 68 s.", "r²SCAN+rVV10 single point, 2 runs (8 atoms, 200 k-points, spin-polarised, light settings): 8 to 13 s each on 16 vCPUs (Intel Xeon).", "r²SCAN+rVV10 relaxation (4 atoms, 540 k-points, 6 steps): 19 s on 4 vCPUs (Intel Xeon).", "r²SCAN+rVV10 relaxation (4 atoms, 2,888 k-points, 6 steps): 19 s on 16 vCPUs (Intel Xeon).", "r²SCAN+rVV10 single point with band energies (4 atoms, 605 k-points, bands at 266 k-points): 16 s on 4 vCPUs (Intel Xeon).", "Together these used 18 vCPU-minutes."]}}